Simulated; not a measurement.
{"formula": "Ho2GeI2", "space_group": "R-3m", "property": "effective masses", "method": {"name": "r²SCAN+rVV10 without spin–orbit coupling or phonons, as the bare bands' conductivity masses, averaged over each edge's carriers at 300 K", "program": "Our DFT code and BoltzTraP2 26.3.1", "known_error": "We have no test with 4f electrons in the core, and in our tests on two lead chalcogenides, of whose gaps spin–orbit coupling takes much, masses without it were about four times the measured ones or more."}, "notes": ["A carrier's mass is the harmonic mean over directions.", "The distance to the next band is the least at one k-point, among the states within 0.1 eV of the edge.", "Spin–orbit coupling on its heavy atoms can change the masses markedly.", "Real 4f levels, which are left out, can lie within the gap, and then take the place of a band edge.", "Spin–orbit coupling splits a degenerate valence top, and can make the holes' density-of-states mass lighter.", "Coordinates of k are in the reciprocal axes of the conventional cell.", "The remaining notes are on the crystal's structure and ground state.", "Ho is calculated as trivalent, with its 4f electrons held in the core, so their moment and levels are left out. Its PAW file is pslibrary's, regenerated with an added f projector that was set by agreement with VASP.", "With spin–orbit coupling a gap in r²SCAN+rVV10 is usually too narrow, so it needn't be nearer the real one than the gap without.", "The ground state's values with spin–orbit coupling are our DFT code's without it, plus the changes that VASP finds in r²SCAN, since our DFT code can't add it with our PAW files that hold 4f electrons in the core."], "caution": "Some of these results are doubtful; see the notes after them.", "values": {"electron_mass_mₑ": 0.35, "electron_masses_by_direction_mₑ": {"in the ab plane": 0.23, "along c": 9.4}, "electron_density_of_states_mass_mₑ": 1.8, "effective_density_of_conduction_states_at_300_K_per_cm3": 6e+19, "conduction_bottom_at": "zone-boundary point k = (0.5, 0, 0.5)", "distance_to_the_next_conduction_band_eV": 2.47, "hole_mass_mₑ": 0.83, "hole_masses_by_direction_mₑ": {"in the ab plane": 0.58, "along c": 8.4}, "hole_density_of_states_mass_mₑ": 1.8, "effective_density_of_valence_states_at_300_K_per_cm3": 6.1e+19, "valence_top_at": "Γ", "distance_to_the_next_valence_band_eV": 0.0}, "structure": {"cell": {"a": 4.18, "c": 31.461}, "sites": [["Ho", "6c", 0, 0, 0.3821], ["Ge", "3a", 0, 0, 0], ["I", "6c", 0, 0, 0.2214]], "relaxed_in": "r²SCAN+rVV10", "starting_structure": "a calculated one, made by putting other elements into a structure from the Materials Project or the Crystallography Open Database and relaxing it with the learned potential PET-OMat"}, "ground_state": {"method": "r²SCAN+rVV10", "program": "our DFT code", "energy_above_hull_meV_per_atom": 0, "magnetic_order_without_4f_moments": "none"}, "notes_on_the_results": {"notes": ["Two bands meet at the valence top, to within 5 meV.", "Spin–orbit coupling, which is left out, may take much of so narrow a gap or invert it, which would make these masses false.", "The remaining notes are on the crystal's structure and ground state.", "Learned potentials relaxed some other structures of this formula and put them higher, and DFT didn't calculate them, so one may still be lower.", "The ground state's band edges weren't searched for again with spin–orbit coupling, so its gap with that may be too wide.", "In r²SCAN+rVV10, a gap as narrow as this crystal's is often half the real one, or less."]}, "run_times": {"this_property": ["Our DFT code, r²SCAN+rVV10 single point with band energies (5 atoms, 169 k-points, bands at 49 k-points): 10 s on 4 vCPUs (Intel Xeon).", "Our DFT code, r²SCAN+rVV10 single point with band energies, 5 runs (5 atoms, 169 k-points): from 8 s (bands at 205 k-points) to 11 s (bands at 320 k-points) on 16 vCPUs (Intel Xeon), summing to 46 s.", "BoltzTraP2, band interpolation and Boltzmann transport (5 atoms, 3 bands, 719 irreducible k-points): 45 s on 4 vCPUs (AMD EPYC).", "Together these used 16 vCPU-minutes."]}}